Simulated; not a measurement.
{"formula": "Ta3MoMn2", "space_group": "P4/mmm", "property": "orbital make-up of the electronic states", "method": {"name": "r²SCAN, with Löwdin's projections of the states", "program": "our DFT code", "known_error": "In our tests on 61 crystals, our DFT code and VASP agreed within 0.05 eV on a centre and 1 point on a share nine times in ten, but another choice of orbitals often changes a share by 10 to 60% of itself, and typically moves a centre by 0.1 eV, or by 0.3 for an early metal's d and 0.7 for a metal's p."}, "notes": ["Our DFT code projects the states on free atoms' orbitals, made orthogonal by Löwdin's method, and our own script averages over energy, so counts and shares are approximate.", "A shell's centre is the mean energy of the middle 80% of its filled states, over all its element's atoms, and its marks are the means around their 10% and 90% points. Its count includes its share of the bonds, so a formally empty shell has one too.", "Energies are from the Fermi level, and states are counted down to −12 eV, or −17 for Ta 5d and Mo 4d. A shell may have gaps between its marks, so its centre is a mean and needn't be a level. Weight in a distant band can pull a mark far out, and the centre too.", "Densities of states are of both spins, and are converged to about 5%, except beside narrow peaks and in dips. Those at the Fermi level are averaged over about 0.1 eV, so beside a steep edge they take in its tail.", "The rest of the states lies in shells that aren't named, such as most elements' outer s, or in no orbital, as between the atoms. Most metals' empty p shells aren't projected on, so their neighbours' counts and shares take in part of that weight.", "These states are calculated without spin–orbit coupling, which would split Ta 5d."], "caution": "The crystal's structure or ground state is in some doubt; see the notes after the results.", "structure": {"cell": {"a": 3.104, "c": 9.359}, "sites": [["Ta", "1a", 0, 0, 0], ["Ta", "2g", 0, 0, 0.3239], ["Mo", "1d", 0.5, 0.5, 0.5], ["Mn", "2h", 0.5, 0.5, 0.1605]], "relaxed_in": "r²SCAN", "starting_structure": "a calculated one from the Alexandria database"}, "values": {"filled_shells": {"Ta 5d": {"electrons_per_atom": 4.0, "centre_eV": -2.55, "lower_mark_eV": -4.4, "upper_mark_eV": -0.9}, "Mo 4d": {"electrons_per_atom": 5.4, "centre_eV": -2.24, "lower_mark_eV": -4.3, "upper_mark_eV": -0.6}, "Mn 3d": {"electrons_per_atom": 5.9, "centre_eV": -1.77, "lower_mark_eV": -3.5, "upper_mark_eV": -0.7}}, "states_at_the_fermi_level_per_eV_per_atom": 0.58, "mean_states_per_eV_per_atom_in_ranges_from_the_fermi_level": {"−1.5 to 0 eV": 1.22, "−0.3 to 0 eV": 0.6, "0 to 0.3 eV": 0.45, "0 to 1.5 eV": 0.75}, "shares_at_the_fermi_level_percent": {"Mn 3d": 36, "Mo 4d": 30, "Ta 5d": 21, "the rest": 14}, "states_at_the_fermi_level_per_eV_per_atom_of_its_element": {"Ta 5d": 0.24, "Mo 4d": 1.05, "Mn 3d": 0.62}}, "ground_state": {"method": "r²SCAN", "program": "our DFT code", "energy_above_hull_meV_per_atom": 53, "magnetic_order": "ferromagnetic", "kind_of_order_is_decided_in_this_method": false}, "notes_on_the_results": {"notes": ["Within 1.5 eV of the Fermi level the density of states, per eV and atom and averaged over about 0.1 eV, is highest (2.07) at −1.15 eV. It stays above half of that from −2.53 to −0.73 eV, which reaches beyond those 1.5 eV. Within 1.5 eV of the Fermi level it is lowest (0.27) at +0.45 eV.", "The remaining notes are on the crystal's structure and ground state.", "The magnetic order is undecided, since the lowest states are too close to rank with confidence. DFT often gives a metal weak moments that the real one lacks, so this one's may not be real."]}, "run_times": {"this_property": ["Our DFT code, r²SCAN single point with density of states (6 atoms, 484 k-points, 3,087-point k-mesh for the density of states, spin-polarised): 17 s on 16 vCPUs (AMD EPYC)."]}}